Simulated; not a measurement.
{"formula": "MoNi9Zn2", "space_group": "P4/mmm", "property": "magnetic moments under pressure", "method": {"name": "r²SCAN, from cells of slightly less and more volume with the shape and atoms relaxed, at 0 K", "program": "dft", "known_error": "In our tests of r²SCAN on three strongly magnetic metals, the net moment's fall with pressure was within 12% of the measured one in two of them, but three times too small in YFe₂, and in 29 crystals whose d ln m/d ln V was 1 or more, another meta-GGA found no magnetic order in half, and typically differed by a factor of two in the rest."}, "notes": ["The remaining notes are on the crystal's structure and ground state.", "r²SCAN can give a metal moments that are too large, or that the real one lacks, and can choose the wrong order."], "caution": "The crystal's structure or ground state is in some doubt; see the notes after the results.", "values": {"log_moment_slope_with_log_volume": 0.95, "hydrostatic_bulk_modulus_GPa": 211}, "structure": {"cell": {"a": 3.557, "c": 10.6}, "sites": [["Mo", "1a", 0, 0, 0], ["Ni", "1c", 0.5, 0.5, 0], ["Ni", "2e", 0, 0.5, 0.5], ["Ni", "2h", 0.5, 0.5, 0.3348], ["Ni", "4i", 0, 0.5, 0.1669], ["Zn", "2g", 0, 0, 0.3365]], "relaxed_in": "r²SCAN", "starting_structure": "a calculated one from the Alexandria database"}, "ground_state": {"method": "r²SCAN", "program": "dft", "energy_above_hull_meV_per_atom": 5, "magnetic_order": "antiferromagnetic", "kind_of_order_is_decided_in_this_method": false}, "notes_on_the_results": {"notes": ["With 2% less and more volume (steps of 0.02 in ln V), and the shape and atoms relaxed, in the same magnetic order, the pressure changes by +4.43 and −4.02 GPa, which is a bulk modulus of 211 GPa. Each 1% of volume changes a by 0.33% and c by 0.34%.", "The integral of the spin density's size, which is 0.23 μB per atom, changes by −1.92% when squeezed and by +1.89% when stretched, so d ln m/d ln V is 0.95.", "The remaining notes are on the crystal's structure and ground state.", "The magnetic order is undecided, since the lowest states are too close to rank with confidence."]}, "run_times": {"this_property": ["r²SCAN relaxation in a fixed cell, 5 runs (24 atoms, 392 k-points, spin-polarised): from 63 s (1 step) to 2.0 min (3 steps) on 16 vCPUs (AMD EPYC), summing to 7.7 min."]}}